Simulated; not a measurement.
{"pair": "Be–Na", "atomic_numbers": [4, 11], "series": ["Short-range repulsion between Be and another atom", "Short-range repulsion between Na and another atom"], "about": "The energy of two neutral atoms as they're pushed together, over that of the separate atoms in the same method. It sets how an ion scatters and slows in plasma etching, sputtering and implantation. Each value is that of the lowest electronic state found with the nuclei at rest. A real collision can be too fast to stay in that state, and can eject electrons, and in a solid the neighbours change the last few eV.", "method": "All-electron calculations in PySCF, spin-unrestricted, with scalar relativity (spin-free X2C), Gaussian nuclei, density fitting and no spin–orbit coupling. The basis is Dyall's uncontracted all-electron triple-zeta one, to which we added even-tempered diffuse functions, and d and f functions in its gaps. It has no counterpoise correction. Of the functionals, r²SCAN is the main one, and only ωB97M-V has a term for dispersion.", "search": "At each distance r²SCAN searched the spins and the numbers of filled σ, π, δ and φ orbitals, in the like double-zeta basis, with real orbitals and the symmetry C2v. It moved one electron at a time, tried the neighbouring distances' configurations and orbitals, and tried opposite spins on the two atoms. The other methods ranked up to twelve of its configurations within 2 eV of its lowest, in that basis. Its own lowest few and each of theirs were then run in the triple-zeta basis, where each method gives its lowest. They all start from r²SCAN's orbitals, so they can miss a state that it puts higher or lacks, as where Hartree–Fock would part the two spins further, or slide into another of the same symmetry. No solution's stability was tested, so one may be a saddle point, and too high. For each free atom, up to eight within 2 eV were run in every method. A d-block atom was also run from every high-spin filling of its s and d orbitals, and of their hybrids. Under about 100 eV, Hartree–Fock then made a like search of its own for the pair, and gives the lower of its two results. MP2 and CCSD(T) weren't run on that search's states.", "correlated_methods": "CCSD(T) is unrestricted MP2 in the triple-zeta basis, plus the difference between CCSD(T) and MP2 in the double-zeta one, without its highest empty orbitals. For the pair it's the lowest over the configurations that are lowest in r²SCAN, ωB97M-V or MP2. A run with an amplitude over 0.6 has broken down, and isn't counted, for the pair or for an atom. CCSD(T) also needs the same Hartree–Fock determinant in both bases. So under 100 eV it isn't given where a jump in the difference between their MP2 correlation energies suggests otherwise, as at about 0.2% of points. MP2 and CCSD(T) correlate all 15 electrons.", "formulas": "ZBL, Kr–C and Molière aren't calculations of this pair. They're the general screened Coulomb formulas that simulators of sputtering and implantation use, with the last two on Firsov's screening length, as in SDTrimSP's manual (Mutzke et al., report IPP 2019-02).", "numerical_checks": "A sample of 89 pairs was searched again, about twice as widely. Atoms with open d shells are the hardest to search, and there is one such atom in 39 of those pairs, and two in 14. Of the sample's 1845 distances, the second search was over 0.05 eV lower at 5 (at worst by 0.08 eV, for Mg–La at 2.2 Å, or 4% of its energy of 2.11 eV), and the first at 4 (at worst by 0.12 eV, for Br–Zr at 2 Å, or 7.1% of its energy of -1.67 eV). At 24 test geometries of 12 pairs, a much finer grid, exact integrals on the same density, and dropping fewer nearly dependent functions each moved r²SCAN's repulsion by at most 0.004 eV, and at most 0.7%.", "lab_check": "This sort of pair hasn't been checked against measurements, which we have only for pairs of noble gases. Pairs of noble gases missed our check against 26 curves of 14 pairs, which were fitted to the scattering of fast beams between 1954 and 1974, and mostly come from one review (Leonas, Sov. Phys. Usp. 15, 266 (1973)). At the middles of those curves, from 0.4 to 78 eV, r²SCAN's closest approach is off by a mean 5.4% (the mark was 5%, the signed mean is +3.7% and the worst 13%), CCSD(T)'s by 5.4% and the ZBL formula's by 9.7%. In its changes between pairs, of a mean 0.61 Å, r²SCAN is off by 21% (the mark was a third), with the right sign in 219 of the 222 over 0.1 Å.", "free_atoms_in_r²SCAN": {"Be": {"spin": 0, "highest_filled_level_eV": -5.75}, "Na": {"spin": 1, "highest_filled_level_eV": -3.11}}, "energies_eV": [{"distance_Å": 0.05, "r²SCAN": 9150.1, "LDA": 9150.7, "PBE0": 9150.9, "ωB97M-V": 9151.6, "Hartree–Fock": 9152.4, "MP2": 9151.1, "CCSD(T)": 9151.2, "ZBL": 8960.9, "Kr–C": 9368.8, "Molière": 8921.3}, {"distance_Å": 0.07, "r²SCAN": 5873.7, "LDA": 5872.5, "PBE0": 5874.5, "ωB97M-V": 5875.4, "Hartree–Fock": 5876.6, "MP2": 5875.3, "CCSD(T)": 5875.2, "ZBL": 5684.8, "Kr–C": 5999.8, "Molière": 5705.8}, {"distance_Å": 0.1, "r²SCAN": 3532.8, "LDA": 3530.6, "PBE0": 3533.4, "ωB97M-V": 3534.5, "Hartree–Fock": 3535.7, "MP2": 3534.3, "CCSD(T)": 3534.2, "ZBL": 3380.0, "Kr–C": 3604.3, "Molière": 3434.4}, {"distance_Å": 0.125, "r²SCAN": 2494.3, "LDA": 2492.1, "PBE0": 2494.8, "ωB97M-V": 2495.8, "Hartree–Fock": 2496.5, "MP2": 2495.5, "CCSD(T)": 2495.4, "ZBL": 2384.0, "Kr–C": 2560.9, "Molière": 2445.3}, {"distance_Å": 0.15, "r²SCAN": 1836.6, "LDA": 1834.5, "PBE0": 1837.0, "ωB97M-V": 1837.9, "Hartree–Fock": 1838.0, "MP2": 1837.4, "CCSD(T)": 1837.4, "ZBL": 1763.7, "Kr–C": 1908.6, "Molière": 1825.3}, {"distance_Å": 0.2, "r²SCAN": 1088.5, "LDA": 1086.5, "PBE0": 1088.6, "ωB97M-V": 1089.6, "Hartree–Fock": 1089.2, "MP2": 1088.8, "CCSD(T)": 1089.0, "ZBL": 1058.3, "Kr–C": 1164.9, "Molière": 1116.7}, {"distance_Å": 0.25, "r²SCAN": 708.4, "LDA": 706.0, "PBE0": 708.3, "ωB97M-V": 709.1, "Hartree–Fock": 708.8, "MP2": 708.5, "CCSD(T)": 708.6, "ZBL": 687.5, "Kr–C": 772.1, "Molière": 742.9}, {"distance_Å": 0.3, "r²SCAN": 498.1, "LDA": 495.4, "PBE0": 497.9, "ωB97M-V": 498.7, "Hartree–Fock": 498.7, "MP2": 498.3, "CCSD(T)": 498.4, "ZBL": 470.4, "Kr–C": 540.3, "Molière": 523.5}, {"distance_Å": 0.35, "r²SCAN": 371.9, "LDA": 369.0, "PBE0": 371.8, "ωB97M-V": 372.5, "Hartree–Fock": 374.1, "MP2": 373.1, "CCSD(T)": 373.2, "ZBL": 334.2, "Kr–C": 392.7, "Molière": 385.0}, {"distance_Å": 0.4, "r²SCAN": 280.9, "LDA": 277.7, "PBE0": 280.9, "ωB97M-V": 281.3, "Hartree–Fock": 284.7, "MP2": 282.3, "CCSD(T)": 282.5, "ZBL": 244.5, "Kr–C": 293.7, "Molière": 292.5}, {"distance_Å": 0.45, "r²SCAN": 211.4, "LDA": 208.7, "PBE0": 211.3, "ωB97M-V": 211.6, "Hartree–Fock": 214.2, "MP2": 212.4, "CCSD(T)": 212.6, "ZBL": 183.0, "Kr–C": 224.4, "Molière": 228.0}, {"distance_Å": 0.5, "r²SCAN": 159.2, "LDA": 157.0, "PBE0": 159.1, "ωB97M-V": 159.4, "Hartree–Fock": 161.2, "MP2": 159.8, "CCSD(T)": 160.0, "ZBL": 139.7, "Kr–C": 174.6, "Molière": 181.3}, {"distance_Å": 0.6, "r²SCAN": 91.69, "LDA": 90.07, "PBE0": 91.54, "ωB97M-V": 91.76, "Hartree–Fock": 92.84, "MP2": 91.88, "CCSD(T)": 92.01, "ZBL": 85.34, "Kr–C": 110.1, "Molière": 120.0}, {"distance_Å": 0.7, "r²SCAN": 54.66, "LDA": 53.49, "PBE0": 54.64, "ωB97M-V": 54.86, "Hartree–Fock": 55.65, "MP2": 54.92, "CCSD(T)": 54.98, "ZBL": 54.74, "Kr–C": 72.45, "Molière": 82.98}, {"distance_Å": 0.8, "r²SCAN": 34.04, "LDA": 33.1, "PBE0": 34.07, "ωB97M-V": 34.29, "Hartree–Fock": 35.0, "MP2": 34.34, "CCSD(T)": 34.35, "ZBL": 36.44, "Kr–C": 49.3, "Molière": 59.07}, {"distance_Å": 0.9, "r²SCAN": 22.34, "LDA": 21.58, "PBE0": 22.42, "ωB97M-V": 22.64, "Hartree–Fock": 23.26, "MP2": 22.67, "CCSD(T)": 22.65, "ZBL": 24.98, "Kr–C": 34.46, "Molière": 42.93}, {"distance_Å": 1.0, "r²SCAN": 15.5, "LDA": 14.87, "PBE0": 15.6, "ωB97M-V": 15.82, "Hartree–Fock": 16.39, "MP2": 15.84, "CCSD(T)": 15.8, "ZBL": 17.52, "Kr–C": 24.63, "Molière": 31.67}, {"distance_Å": 1.1, "r²SCAN": 11.3, "LDA": 10.79, "PBE0": 11.42, "ωB97M-V": 11.65, "Hartree–Fock": 12.18, "MP2": 11.67, "CCSD(T)": 11.62, "ZBL": 12.53, "Kr–C": 17.93, "Molière": 23.64}, {"distance_Å": 1.2, "r²SCAN": 8.579, "LDA": 8.153, "PBE0": 8.699, "ωB97M-V": 8.927, "Hartree–Fock": 9.391, "MP2": 8.964, "CCSD(T)": 8.902, "ZBL": 9.096, "Kr–C": 13.26, "Molière": 17.81}, {"distance_Å": 1.3, "r²SCAN": 6.678, "LDA": 6.315, "PBE0": 6.793, "ωB97M-V": 7.02, "Hartree–Fock": 7.487, "MP2": 7.068, "CCSD(T)": 7.004, "ZBL": 6.695, "Kr–C": 9.939, "Molière": 13.52}, {"distance_Å": 1.4, "r²SCAN": 5.255, "LDA": 4.935, "PBE0": 5.358, "ωB97M-V": 5.583, "Hartree–Fock": 6.073, "MP2": 5.64, "CCSD(T)": 5.579, "ZBL": 4.986, "Kr–C": 7.532, "Molière": 10.33}, {"distance_Å": 1.5, "r²SCAN": 4.13, "LDA": 3.844, "PBE0": 4.22, "ωB97M-V": 4.441, "Hartree–Fock": 4.916, "MP2": 4.503, "CCSD(T)": 4.448, "ZBL": 3.753, "Kr–C": 5.762, "Molière": 7.928}, {"distance_Å": 1.6, "r²SCAN": 3.219, "LDA": 2.961, "PBE0": 3.296, "ωB97M-V": 3.512, "Hartree–Fock": 3.967, "MP2": 3.573, "CCSD(T)": 3.528, "ZBL": 2.853, "Kr–C": 4.443, "Molière": 6.115}, {"distance_Å": 1.8, "r²SCAN": 1.875, "LDA": 1.68, "PBE0": 1.944, "ωB97M-V": 2.162, "Hartree–Fock": 2.556, "MP2": 2.201, "CCSD(T)": 2.176, "ZBL": 1.691, "Kr–C": 2.694, "Molière": 3.679}, {"distance_Å": 2.0, "r²SCAN": 0.895, "LDA": 0.63, "PBE0": 0.935, "ωB97M-V": 1.118, "Hartree–Fock": 1.555, "MP2": 1.246, "CCSD(T)": 1.17, "ZBL": 1.035, "Kr–C": 1.666, "Molière": 2.242}, {"distance_Å": 2.2, "r²SCAN": 0.199, "LDA": 0.012, "PBE0": 0.258, "ωB97M-V": 0.479, "Hartree–Fock": 0.8, "MP2": 0.571, "CCSD(T)": 0.506, "ZBL": 0.651, "Kr–C": 1.046, "Molière": 1.38}, {"distance_Å": 2.4, "r²SCAN": -0.19, "LDA": -0.318, "PBE0": -0.115, "ωB97M-V": 0.13, "Hartree–Fock": 0.359, "MP2": 0.207, "CCSD(T)": 0.139, "ZBL": 0.419, "Kr–C": 0.665, "Molière": 0.856}, {"distance_Å": 2.6, "r²SCAN": -0.38, "LDA": -0.466, "PBE0": -0.296, "ωB97M-V": -0.042, "Hartree–Fock": 0.119, "MP2": 0.038, "CCSD(T)": -0.04, "ZBL": 0.276, "Kr–C": 0.426, "Molière": 0.535}], "closest_approach": {"about": "The turning point of a head-on collision with that energy in the centre-of-mass frame, by interpolating each method's energies.", "values": [{"energy_eV": 1, "distance_Å": {"r²SCAN": 1.975, "LDA": 1.919, "PBE0": 1.985, "ωB97M-V": 2.03, "Hartree–Fock": 2.137, "MP2": 2.063, "CCSD(T)": 2.043, "ZBL": 2.014, "Kr–C": 2.22, "Molière": 2.335}, "formulas'_errors_in_%_of_r²SCAN's_distance": {"ZBL": 2.0, "Kr–C": 12.4, "Molière": 18.2}, "of_the_methods_but_Hartree–Fock": {"spread_in_%_of_r²SCAN's_distance": 7.3, "against_ZBL": "they disagree on the sign"}}, {"energy_eV": 3, "distance_Å": {"r²SCAN": 1.627, "LDA": 1.595, "PBE0": 1.637, "ωB97M-V": 1.668, "Hartree–Fock": 1.729, "MP2": 1.674, "CCSD(T)": 1.67, "ZBL": 1.581, "Kr–C": 1.756, "Molière": 1.882}, "formulas'_errors_in_%_of_r²SCAN's_distance": {"ZBL": -2.8, "Kr–C": 7.9, "Molière": 15.6}, "of_the_methods_but_Hartree–Fock": {"spread_in_%_of_r²SCAN's_distance": 4.9, "against_ZBL": "all stop the atoms farther apart"}}, {"energy_eV": 10, "distance_Å": {"r²SCAN": 1.143, "LDA": 1.126, "PBE0": 1.147, "ωB97M-V": 1.156, "Hartree–Fock": 1.175, "MP2": 1.157, "CCSD(T)": 1.155, "ZBL": 1.17, "Kr–C": 1.298, "Molière": 1.412}, "formulas'_errors_in_%_of_r²SCAN's_distance": {"ZBL": 2.4, "Kr–C": 13.5, "Molière": 23.5}, "of_the_methods_but_Hartree–Fock": {"spread_in_%_of_r²SCAN's_distance": 2.7, "against_ZBL": "all stop the atoms closer together"}}, {"energy_eV": 30, "distance_Å": {"r²SCAN": 0.829, "LDA": 0.822, "PBE0": 0.829, "ωB97M-V": 0.831, "Hartree–Fock": 0.836, "MP2": 0.831, "CCSD(T)": 0.831, "ZBL": 0.851, "Kr–C": 0.941, "Molière": 1.018}, "formulas'_errors_in_%_of_r²SCAN's_distance": {"ZBL": 2.6, "Kr–C": 13.5, "Molière": 22.9}, "of_the_methods_but_Hartree–Fock": {"spread_in_%_of_r²SCAN's_distance": 1.1, "against_ZBL": "all stop the atoms closer together"}}, {"energy_eV": 100, "distance_Å": {"r²SCAN": 0.584, "LDA": 0.581, "PBE0": 0.583, "ωB97M-V": 0.584, "Hartree–Fock": 0.586, "MP2": 0.584, "CCSD(T)": 0.584, "ZBL": 0.567, "Kr–C": 0.622, "Molière": 0.648}, "formulas'_errors_in_%_of_r²SCAN's_distance": {"ZBL": -2.9, "Kr–C": 6.6, "Molière": 11.0}, "of_the_methods_but_Hartree–Fock": {"spread_in_%_of_r²SCAN's_distance": 0.7, "against_ZBL": "all stop the atoms farther apart"}}, {"energy_eV": 300, "distance_Å": {"r²SCAN": 0.3882, "LDA": 0.3864, "PBE0": 0.3883, "ωB97M-V": 0.3885, "Hartree–Fock": 0.3905, "MP2": 0.3891, "CCSD(T)": 0.3892, "ZBL": 0.3668, "Kr–C": 0.3962, "Molière": 0.3952}, "formulas'_errors_in_%_of_r²SCAN's_distance": {"ZBL": -5.5, "Kr–C": 2.0, "Molière": 1.8}, "of_the_methods_but_Hartree–Fock": {"spread_in_%_of_r²SCAN's_distance": 0.7, "against_ZBL": "all stop the atoms farther apart"}}, {"energy_eV": 1000, "distance_Å": {"r²SCAN": 0.2092, "LDA": 0.209, "PBE0": 0.2092, "ωB97M-V": 0.2093, "Hartree–Fock": 0.2092, "MP2": 0.2092, "CCSD(T)": 0.2092, "ZBL": 0.2062, "Kr–C": 0.2176, "Molière": 0.2127}, "formulas'_errors_in_%_of_r²SCAN's_distance": {"ZBL": -1.4, "Kr–C": 4.0, "Molière": 1.7}, "of_the_methods_but_Hartree–Fock": {"spread_in_%_of_r²SCAN's_distance": 0.2, "against_ZBL": "all stop the atoms farther apart"}}, {"energy_eV": 3000, "distance_Å": {"r²SCAN": 0.1113, "LDA": 0.1112, "PBE0": 0.1113, "ωB97M-V": 0.1113, "Hartree–Fock": 0.1114, "MP2": 0.1113, "CCSD(T)": 0.1113, "ZBL": 0.1081, "Kr–C": 0.1129, "Molière": 0.1095}, "formulas'_errors_in_%_of_r²SCAN's_distance": {"ZBL": -2.9, "Kr–C": 1.4, "Molière": -1.7}, "of_the_methods_but_Hartree–Fock": {"spread_in_%_of_r²SCAN's_distance": 0.1, "against_ZBL": "all stop the atoms farther apart"}}]}, "momentum_transfer_cross_section": {"about": "The classical scattering integral of 1 − cos θ over the impact area, at that energy in the centre-of-mass frame, by our own quadrature. A calculated curve counts only where it's positive, so the pair's attraction is left out. The nuclear stopping is the energy that the moving atom loses to one at rest, integrated over the impact area, and so is that area times half its loss in a head-on collision. It's for the elements' mean masses, and leaves out electronic stopping.", "values": [{"energy_eV": 100, "area_Å²": {"r²SCAN": 1.34, "LDA": 1.33, "PBE0": 1.34, "ωB97M-V": 1.35, "Hartree–Fock": 1.36, "MP2": 1.35, "CCSD(T)": 1.35, "ZBL": 1.33, "Kr–C": 1.62, "Molière": 1.84}, "formulas'_errors_in_%_of_r²SCAN's_area": {"ZBL": -0.7, "Kr–C": 20.6, "Molière": 36.5}, "nuclear_stopping": {"Be on Na": {"energy_in_the_laboratory_eV": 139, "eV_Å²": {"r²SCAN": 75.7, "ZBL": 75.2}}, "Na on Be": {"energy_in_the_laboratory_eV": 355, "eV_Å²": {"r²SCAN": 193.0, "ZBL": 192.0}}}}, {"energy_eV": 300, "area_Å²": {"r²SCAN": 0.656, "LDA": 0.65, "PBE0": 0.656, "ωB97M-V": 0.656, "Hartree–Fock": 0.662, "MP2": 0.658, "CCSD(T)": 0.658, "ZBL": 0.595, "Kr–C": 0.707, "Molière": 0.737}, "formulas'_errors_in_%_of_r²SCAN's_area": {"ZBL": -9.3, "Kr–C": 7.8, "Molière": 12.3}, "nuclear_stopping": {"Be on Na": {"energy_in_the_laboratory_eV": 418, "eV_Å²": {"r²SCAN": 111.0, "ZBL": 101.0}}, "Na on Be": {"energy_in_the_laboratory_eV": 1065, "eV_Å²": {"r²SCAN": 283.0, "ZBL": 256.0}}}}, {"energy_eV": 1000, "area_Å²": {"r²SCAN": 0.222, "LDA": 0.22, "PBE0": 0.221, "ωB97M-V": 0.222, "Hartree–Fock": 0.222, "MP2": 0.222, "CCSD(T)": 0.222, "ZBL": 0.209, "Kr–C": 0.238, "Molière": 0.232}, "formulas'_errors_in_%_of_r²SCAN's_area": {"ZBL": -5.7, "Kr–C": 7.6, "Molière": 4.9}, "nuclear_stopping": {"Be on Na": {"energy_in_the_laboratory_eV": 1392, "eV_Å²": {"r²SCAN": 125.0, "ZBL": 118.0}}, "Na on Be": {"energy_in_the_laboratory_eV": 3551, "eV_Å²": {"r²SCAN": 318.0, "ZBL": 300.0}}}}, {"energy_eV": 3000, "area_Å²": {"r²SCAN": 0.0694, "LDA": 0.0693, "PBE0": 0.0694, "ωB97M-V": 0.0695, "Hartree–Fock": 0.0695, "MP2": 0.0695, "CCSD(T)": 0.0695, "ZBL": 0.0661, "Kr–C": 0.0732, "Molière": 0.0697}, "formulas'_errors_in_%_of_r²SCAN's_area": {"ZBL": -4.8, "Kr–C": 5.4, "Molière": 0.3}, "nuclear_stopping": {"Be on Na": {"energy_in_the_laboratory_eV": 4176, "eV_Å²": {"r²SCAN": 117.0, "ZBL": 112.0}}, "Na on Be": {"energy_in_the_laboratory_eV": 10653, "eV_Å²": {"r²SCAN": 299.0, "ZBL": 285.0}}}}]}, "electronic_states": {"about": "In r²SCAN. The screening is the energy as a share of the bare nuclei's repulsion. The spin is the excess of electrons with one spin over those with the other, or 2S. Where S² is well over S(S + 1), the determinant mixes several spin states, and its spin needn't be the true ground state's. Other methods' spins are given where their lowest configuration's differs. A dipole is positive if the second atom's end is. The next configuration's energy is over the lowest's, and is given only where one that was run lies within 1 eV. It has to differ in its numbers of σ, π, δ or φ electrons, or of doubly filled orbitals.", "values": [{"distance_Å": 0.05, "screening": 0.722, "electrons": "9 σ, 6 π", "spin": 3, "S²": 3.75, "highest_filled_level_eV": -6.77, "dipole_D": 0.27, "next_configuration_eV": 0.68, "starts_tried": 9}, {"distance_Å": 0.07, "screening": 0.649, "electrons": "10 σ, 5 π", "spin": 1, "S²": 0.76, "highest_filled_level_eV": -6.15, "dipole_D": -0.89, "spin_in_other_methods": {"Hartree–Fock": 3}, "next_configuration_eV": 0.05, "starts_tried": 9}, {"distance_Å": 0.1, "screening": 0.558, "electrons": "10 σ, 5 π", "spin": 1, "S²": 0.76, "highest_filled_level_eV": -5.77, "dipole_D": -1.57, "spin_in_other_methods": {"Hartree–Fock": 3}, "next_configuration_eV": 0.18, "starts_tried": 9}, {"distance_Å": 0.125, "screening": 0.492, "electrons": "9 σ, 6 π", "spin": 3, "S²": 3.76, "highest_filled_level_eV": -5.88, "dipole_D": -0.02, "spin_in_other_methods": {"LDA": 1, "PBE0": 1, "ωB97M-V": 1, "MP2": 1, "CCSD(T)": 1}, "next_configuration_eV": 0.07, "starts_tried": 10}, {"distance_Å": 0.15, "screening": 0.435, "electrons": "9 σ, 6 π", "spin": 3, "S²": 3.75, "highest_filled_level_eV": -5.7, "dipole_D": -0.35, "spin_in_other_methods": {"LDA": 1, "ωB97M-V": 1, "CCSD(T)": 1}, "next_configuration_eV": 0.34, "starts_tried": 10}, {"distance_Å": 0.2, "screening": 0.344, "electrons": "9 σ, 6 π", "spin": 3, "S²": 3.75, "highest_filled_level_eV": -5.51, "dipole_D": -0.72, "next_configuration_eV": 0.73, "starts_tried": 7}, {"distance_Å": 0.25, "screening": 0.28, "electrons": "9 σ, 6 π", "spin": 3, "S²": 3.75, "highest_filled_level_eV": -5.43, "dipole_D": -0.83, "next_configuration_eV": 0.95, "starts_tried": 8}, {"distance_Å": 0.3, "screening": 0.236, "electrons": "9 σ, 6 π", "spin": 3, "S²": 3.75, "highest_filled_level_eV": -5.38, "dipole_D": -0.7, "next_configuration_eV": 0.97, "starts_tried": 11}, {"distance_Å": 0.35, "screening": 0.205, "electrons": "10 σ, 5 π", "spin": 3, "S²": 3.75, "highest_filled_level_eV": -4.33, "dipole_D": -1.38, "next_configuration_eV": 0.54, "starts_tried": 13}, {"distance_Å": 0.4, "screening": 0.177, "electrons": "11 σ, 4 π", "spin": 1, "S²": 0.75, "highest_filled_level_eV": -3.5, "dipole_D": -2.06, "next_configuration_eV": 0.75, "starts_tried": 9}, {"distance_Å": 0.45, "screening": 0.15, "electrons": "11 σ, 4 π", "spin": 1, "S²": 0.75, "highest_filled_level_eV": -3.2, "dipole_D": -2.1, "next_configuration_eV": 0.61, "starts_tried": 7}, {"distance_Å": 0.5, "screening": 0.126, "electrons": "11 σ, 4 π", "spin": 1, "S²": 0.75, "highest_filled_level_eV": -3.11, "dipole_D": -2.06, "next_configuration_eV": 0.48, "starts_tried": 6}, {"distance_Å": 0.6, "screening": 0.0868, "electrons": "11 σ, 4 π", "spin": 1, "S²": 0.75, "highest_filled_level_eV": -3.06, "dipole_D": -1.86, "next_configuration_eV": 0.19, "starts_tried": 6}, {"distance_Å": 0.7, "screening": 0.0604, "electrons": "10 σ, 5 π", "spin": 1, "S²": 0.76, "highest_filled_level_eV": -2.93, "dipole_D": 3.57, "next_configuration_eV": 0.15, "starts_tried": 8}, {"distance_Å": 0.8, "screening": 0.043, "electrons": "10 σ, 5 π", "spin": 1, "S²": 0.76, "highest_filled_level_eV": -3.12, "dipole_D": 3.81, "next_configuration_eV": 0.49, "starts_tried": 9}, {"distance_Å": 0.9, "screening": 0.0317, "electrons": "10 σ, 5 π", "spin": 1, "S²": 0.77, "highest_filled_level_eV": -3.3, "dipole_D": 3.93, "next_configuration_eV": 0.77, "starts_tried": 10}, {"distance_Å": 1.0, "screening": 0.0245, "electrons": "10 σ, 5 π", "spin": 1, "S²": 0.77, "highest_filled_level_eV": -3.45, "dipole_D": 3.98, "next_configuration_eV": 0.92, "starts_tried": 11}, {"distance_Å": 1.1, "screening": 0.0196, "electrons": "10 σ, 5 π", "spin": 1, "S²": 0.77, "highest_filled_level_eV": -3.52, "dipole_D": 4.02, "next_configuration_eV": 0.75, "starts_tried": 11}, {"distance_Å": 1.2, "screening": 0.0162, "electrons": "10 σ, 5 π", "spin": 1, "S²": 0.77, "highest_filled_level_eV": -3.52, "dipole_D": 4.05, "spin_in_other_methods": {"Hartree–Fock": 3}, "next_configuration_eV": 0.69, "starts_tried": 12}, {"distance_Å": 1.3, "screening": 0.0137, "electrons": "10 σ, 5 π", "spin": 1, "S²": 0.77, "highest_filled_level_eV": -3.45, "dipole_D": 4.1, "spin_in_other_methods": {"Hartree–Fock": 3}, "next_configuration_eV": 0.71, "starts_tried": 12}, {"distance_Å": 1.4, "screening": 0.0116, "electrons": "10 σ, 5 π", "spin": 1, "S²": 0.77, "highest_filled_level_eV": -3.33, "dipole_D": 4.13, "next_configuration_eV": 0.79, "starts_tried": 12}, {"distance_Å": 1.5, "screening": 0.00978, "electrons": "10 σ, 5 π", "spin": 1, "S²": 0.77, "highest_filled_level_eV": -3.19, "dipole_D": 4.17, "next_configuration_eV": 0.72, "starts_tried": 12}, {"distance_Å": 1.6, "screening": 0.00813, "electrons": "10 σ, 5 π", "spin": 1, "S²": 0.77, "highest_filled_level_eV": -3.04, "dipole_D": 4.21, "next_configuration_eV": 0.54, "starts_tried": 12}, {"distance_Å": 1.8, "screening": 0.00533, "electrons": "10 σ, 5 π", "spin": 1, "S²": 0.76, "highest_filled_level_eV": -2.76, "dipole_D": 4.35, "next_configuration_eV": 0.16, "starts_tried": 11}, {"distance_Å": 2.0, "screening": 0.00283, "electrons": "11 σ, 4 π", "spin": 1, "S²": 0.77, "highest_filled_level_eV": -3.03, "dipole_D": 2.33, "next_configuration_eV": 0.14, "starts_tried": 11}, {"distance_Å": 2.2, "screening": 0.000689, "electrons": "11 σ, 4 π", "spin": 1, "S²": 0.77, "highest_filled_level_eV": -3.05, "dipole_D": 2.66, "next_configuration_eV": 0.38, "starts_tried": 11}, {"distance_Å": 2.4, "screening": -0.00072, "electrons": "11 σ, 4 π", "spin": 1, "S²": 0.78, "highest_filled_level_eV": -3.08, "dipole_D": 2.83, "next_configuration_eV": 0.57, "starts_tried": 8}, {"distance_Å": 2.6, "screening": -0.00156, "electrons": "11 σ, 4 π", "spin": 1, "S²": 0.78, "highest_filled_level_eV": -3.11, "dipole_D": 2.9, "next_configuration_eV": 0.73, "starts_tried": 9}]}, "convergence_with_the_basis": [{"distance_Å": 0.1, "r²SCAN_eV": {"double_zeta": 3536.6, "triple_zeta": 3532.8, "quadruple_zeta": 3532.4}, "triple_over_quadruple_in_%": 0.0}, {"distance_Å": 0.4, "r²SCAN_eV": {"double_zeta": 282.5, "triple_zeta": 280.9, "quadruple_zeta": 280.8}, "triple_over_quadruple_in_%": 0.0}, {"distance_Å": 0.8, "r²SCAN_eV": {"double_zeta": 34.29, "triple_zeta": 34.04, "quadruple_zeta": 34.02}, "triple_over_quadruple_in_%": 0.0}, {"distance_Å": 1.6, "r²SCAN_eV": {"double_zeta": 3.234, "triple_zeta": 3.219, "quadruple_zeta": 3.212}, "triple_over_quadruple_in_%": 0.2}], "against_VASP": {"about": "How close VASP's PAW files can come. These are other runs than those above: r²SCAN without spin and with Fermi smearing of 0.3 eV, for the pair and its atoms, so that both codes treat spin and occupations alike. The values are free energies. VASP had its PBE-made files, a cubic box of 11 Å and the stated cutoff. Its error is against PySCF with all electrons, and includes those of its frozen cores, its overlapping spheres, its cutoff and its box, and that of PySCF's basis. The box's reached 3.5% in tests with Cs, at 3 eV. VASP's error is given as a percentage only where the all-electron repulsion is over 3 eV. A null is a run that didn't converge or finish, as VASP's may not where its spheres overlap far.", "values": [{"distance_Å": 0.4, "all_electrons_eV": 281.0, "VASP_eV": {"Be and Na at 400 eV": 42.83, "Be_sv and Na_pv at 400 eV": 358.1, "Be_sv_GW and Na_sv_GW at 900 eV": 439.6}, "error_in_%": {"Be and Na at 400 eV": -84.8, "Be_sv and Na_pv at 400 eV": 27.4, "Be_sv_GW and Na_sv_GW at 900 eV": 56.4}}, {"distance_Å": 0.45, "all_electrons_eV": 211.5, "VASP_eV": {"Be and Na at 400 eV": 34.92, "Be_sv and Na_pv at 400 eV": 267.4, "Be_sv_GW and Na_sv_GW at 900 eV": 324.7}, "error_in_%": {"Be and Na at 400 eV": -83.5, "Be_sv and Na_pv at 400 eV": 26.4, "Be_sv_GW and Na_sv_GW at 900 eV": 53.5}}, {"distance_Å": 0.5, "all_electrons_eV": 159.2, "VASP_eV": {"Be and Na at 400 eV": 29.07, "Be_sv and Na_pv at 400 eV": 200.1, "Be_sv_GW and Na_sv_GW at 900 eV": 239.8}, "error_in_%": {"Be and Na at 400 eV": -81.7, "Be_sv and Na_pv at 400 eV": 25.7, "Be_sv_GW and Na_sv_GW at 900 eV": 50.6}}, {"distance_Å": 0.6, "all_electrons_eV": 91.51, "VASP_eV": {"Be and Na at 400 eV": 21.73, "Be_sv and Na_pv at 400 eV": 110.8, "Be_sv_GW and Na_sv_GW at 900 eV": 129.9}, "error_in_%": {"Be and Na at 400 eV": -76.3, "Be_sv and Na_pv at 400 eV": 21.0, "Be_sv_GW and Na_sv_GW at 900 eV": 41.9}}, {"distance_Å": 0.7, "all_electrons_eV": 54.4, "VASP_eV": {"Be and Na at 400 eV": 17.92, "Be_sv and Na_pv at 400 eV": 59.61, "Be_sv_GW and Na_sv_GW at 900 eV": 71.01}, "error_in_%": {"Be and Na at 400 eV": -67.1, "Be_sv and Na_pv at 400 eV": 9.6, "Be_sv_GW and Na_sv_GW at 900 eV": 30.5}}, {"distance_Å": 0.8, "all_electrons_eV": 33.85, "VASP_eV": {"Be and Na at 400 eV": 15.52, "Be_sv and Na_pv at 400 eV": 32.65, "Be_sv_GW and Na_sv_GW at 900 eV": 40.95}, "error_in_%": {"Be and Na at 400 eV": -54.1, "Be_sv and Na_pv at 400 eV": -3.5, "Be_sv_GW and Na_sv_GW at 900 eV": 21.0}}, {"distance_Å": 0.9, "all_electrons_eV": 22.2, "VASP_eV": {"Be and Na at 400 eV": 13.42, "Be_sv and Na_pv at 400 eV": 19.73, "Be_sv_GW and Na_sv_GW at 900 eV": 25.36}, "error_in_%": {"Be and Na at 400 eV": -39.5, "Be_sv and Na_pv at 400 eV": -11.1, "Be_sv_GW and Na_sv_GW at 900 eV": 14.2}}, {"distance_Å": 1.0, "all_electrons_eV": 15.39, "VASP_eV": {"Be and Na at 400 eV": 11.41, "Be_sv and Na_pv at 400 eV": 13.77, "Be_sv_GW and Na_sv_GW at 900 eV": 16.78}, "error_in_%": {"Be and Na at 400 eV": -25.8, "Be_sv and Na_pv at 400 eV": -10.5, "Be_sv_GW and Na_sv_GW at 900 eV": 9.0}}, {"distance_Å": 1.1, "all_electrons_eV": 11.21, "VASP_eV": {"Be and Na at 400 eV": 9.551, "Be_sv and Na_pv at 400 eV": 10.69, "Be_sv_GW and Na_sv_GW at 900 eV": 11.84}, "error_in_%": {"Be and Na at 400 eV": -14.8, "Be_sv and Na_pv at 400 eV": -4.7, "Be_sv_GW and Na_sv_GW at 900 eV": 5.6}}, {"distance_Å": 1.2, "all_electrons_eV": 8.493, "VASP_eV": {"Be and Na at 400 eV": 7.886, "Be_sv and Na_pv at 400 eV": 8.597, "Be_sv_GW and Na_sv_GW at 900 eV": 8.824}, "error_in_%": {"Be and Na at 400 eV": -7.1, "Be_sv and Na_pv at 400 eV": 1.2, "Be_sv_GW and Na_sv_GW at 900 eV": 3.9}}, {"distance_Å": 1.3, "all_electrons_eV": 6.587, "VASP_eV": {"Be and Na at 400 eV": 6.424, "Be_sv and Na_pv at 400 eV": 6.828, "Be_sv_GW and Na_sv_GW at 900 eV": 6.769}, "error_in_%": {"Be and Na at 400 eV": -2.5, "Be_sv and Na_pv at 400 eV": 3.7, "Be_sv_GW and Na_sv_GW at 900 eV": 2.8}}, {"distance_Å": 1.4, "all_electrons_eV": 5.151, "VASP_eV": {"Be and Na at 400 eV": 5.153, "Be_sv and Na_pv at 400 eV": 5.325, "Be_sv_GW and Na_sv_GW at 900 eV": 5.241}, "error_in_%": {"Be and Na at 400 eV": 0.0, "Be_sv and Na_pv at 400 eV": 3.4, "Be_sv_GW and Na_sv_GW at 900 eV": 1.7}}, {"distance_Å": 1.5, "all_electrons_eV": 4.009, "VASP_eV": {"Be and Na at 400 eV": 4.058, "Be_sv and Na_pv at 400 eV": 4.087, "Be_sv_GW and Na_sv_GW at 900 eV": 4.059}, "error_in_%": {"Be and Na at 400 eV": 1.2, "Be_sv and Na_pv at 400 eV": 1.9, "Be_sv_GW and Na_sv_GW at 900 eV": 1.2}}, {"distance_Å": 1.6, "all_electrons_eV": 3.072, "VASP_eV": {"Be and Na at 400 eV": 3.128, "Be_sv and Na_pv at 400 eV": 3.109, "Be_sv_GW and Na_sv_GW at 900 eV": 3.113}, "error_in_%": {"Be and Na at 400 eV": 1.8, "Be_sv and Na_pv at 400 eV": 1.2, "Be_sv_GW and Na_sv_GW at 900 eV": 1.3}}]}, "run_times": ["a free atom's levels in PySCF, in r²SCAN and then Hartree–Fock, to choose its frozen core, 2 runs (1 atoms): 2 to 3 s each on 16 vCPUs (AMD EPYC).", "all-electron runs of a free atom in PySCF: a search of its configurations in r²SCAN, and then LDA, PBE0, ωB97M-V, Hartree–Fock, MP2 and CCSD(T), 2 runs (1 atoms): 8 to 11 s each on 16 vCPUs (AMD EPYC).", "all-electron runs of the pair at each distance in PySCF: a search of its configurations in r²SCAN, and then LDA, PBE0, ωB97M-V, Hartree–Fock, MP2 and CCSD(T) (2 atoms): 301 s on 16 vCPUs (AMD EPYC).", "a search of the pair's configurations, in all-electron Hartree–Fock in PySCF (2 atoms): 35 s on 16 vCPUs (AMD EPYC).", "all-electron r²SCAN single points without spin in PySCF, of the pair and its atoms (2 atoms): 21 s on 16 vCPUs (Intel Xeon)."]}